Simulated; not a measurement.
{"formula": "SrSb2S4", "space_group": "Cmcm", "property": "effective masses", "method": {"name": "r²SCAN+rVV10 without spin–orbit coupling or phonons, as the bare bands' conductivity masses, averaged over each edge's carriers at 300 K", "program": "The DFT code and BoltzTraP2 26.3.1", "known_error": "In our tests against HSE06 with spin–orbit coupling, r²SCAN's mean masses were 8% off for the electrons of 12 semiconductors and 13% off for the holes of nine, which were mostly too light."}, "notes": ["A carrier's mass is the harmonic mean over directions.", "The distance to the next band is the least at one k-point, among the states within 0.1 eV of the edge.", "Spin–orbit coupling on its heavy atoms can change the masses markedly.", "Coordinates of k are in the reciprocal axes of the conventional cell.", "The remaining notes are on the crystal's structure and ground state.", "With spin–orbit coupling a gap in r²SCAN+rVV10 is usually too narrow, so it needn't be nearer the real one than the gap without."], "caution": "The crystal's structure or ground state is in some doubt; see the notes after the results.", "values": {"electron_mass_mₑ": 0.25, "electron_masses_by_direction_mₑ": {"along a": 0.17, "along b": 0.23, "along c": 0.61}, "electron_density_of_states_mass_mₑ": 0.26, "effective_density_of_conduction_states_at_300_K_per_cm3": 3.4e+18, "conduction_bottom_at": "zone-boundary point k = (0, 1, 0)", "distance_to_the_next_conduction_band_eV": 0.12, "hole_mass_mₑ": 0.38, "hole_masses_by_direction_mₑ": {"along a": 0.29, "along c": 0.39, "along b": 0.52}, "hole_density_of_states_mass_mₑ": 0.4, "effective_density_of_valence_states_at_300_K_per_cm3": 6.5e+18, "valence_top_at": "zone-boundary point k = (0, 1, 0)", "distance_to_the_next_valence_band_eV": 0.2}, "structure": {"cell": {"a": 3.956, "b": 12.967, "c": 13.392}, "sites": [["Sr", "4c", 0, 0.1116, 0.25], ["Sb", "8f", 0, 0.3664, 0.0702], ["S", "4a", 0, 0, 0], ["S", "4c", 0, 0.4464, 0.25], ["S", "8f", 0, 0.2697, 0.6166]], "relaxed_in": "r²SCAN+rVV10", "starting_structure": "a calculated one from the Alexandria database"}, "ground_state": {"method": "r²SCAN+rVV10", "program": "dft", "energy_above_hull_meV_per_atom": 74, "magnetic_order": "none"}, "notes_on_the_results": {"notes": ["The remaining notes are on the crystal's structure and ground state.", "The crystal lies 74 meV per atom above another structure of this formula, one built by analogy with a form of BaSb₂S₄, in space group P2_1/c.", "In r²SCAN+rVV10, a gap as narrow as this crystal's is often half the real one, or less."]}, "run_times": {"this_property": ["r²SCAN+rVV10 single point with band energies, 6 runs (14 atoms, 80 k-points): from 9 s (bands at 48 k-points) to 21 s (bands at 320 k-points) on 16 vCPUs (AMD EPYC), summing to 96 s.", "BoltzTraP2, band interpolation and Boltzmann transport (14 atoms, 4 bands, 621 irreducible k-points): 26 s on 4 vCPUs (AMD EPYC).", "Together these used 27 vCPU-minutes."]}}